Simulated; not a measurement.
{"formula": "ZnMoO4", "space_group": "P-1", "property": "the electronic and static permittivities, Born charges and optical vibrations at Γ", "method": {"name": "the dielectric response, starting from the crystal as relaxed in HSE06", "program": "our DFT code", "run_in": "HSE06", "as_run": ["Our DFT code calculated the response to a field and the vibrations at Γ by perturbation theory in HSE06, for the relaxed crystal. The force constants come from a coarser k-mesh than usual, and are corrected by the change that r²SCAN shows between the two."], "by_quantity": ["birefringence: HSE06, of the electrons alone, at long wavelengths; in size", "refractive index: HSE06, of the electrons alone, at long wavelengths"], "in_general": "Perturbation theory gives the electronic permittivity and, except in most magnets, the Born charges. Where it can't take the ground state's functional, another stands in. Harmonic vibrations give the ions' part. Against measurements, r²SCAN's electronic permittivity was typically 5% off (HSE06's 2%), at worst 31% high or 66% low, and the top frequency 3%. Across 120 crystals, r²SCAN's static permittivity was typically 4% off below 20, and 21% above. Our DFT code gives the electrons' response and force constants. A repeat uses VASP. Our own scripts take slopes where runs give only forces or Berry phases, impose symmetry and sum rules, find the modes, and apply Gonze and Lee's formulas."}, "notes": ["Our DFT code calculated the response to a field and the vibrations at Γ by perturbation theory in HSE06, for the relaxed crystal. The force constants come from a coarser k-mesh than usual, and are corrected by the change that r²SCAN shows between the two."], "values": {"electronic_permittivity": 3.25, "static_permittivity": 9.1, "refractive_index": 1.802, "birefringence": 0.054, "lowest_optical_vibration_at_Γ_in_cm⁻¹": 48, "highest_vibration_at_Γ_without_the_longitudinal_shift_in_cm⁻¹": 1030, "highest_vibration_at_Γ_with_the_longitudinal_shift_in_cm⁻¹": 1039}, "structure": {"cell": {"a": 6.983, "b": 8.393, "c": 9.789, "alpha": 97.33, "beta": 106.63, "gamma": 101.93}, "sites": [["Zn", "2i", 0.0321, 0.1164, 0.2867], ["Zn", "2i", 0.2518, 0.6932, 0.9103], ["Zn", "2i", 0.4664, 0.2989, 0.5159], ["Mo", "2i", 0.0204, 0.291, 0.6253], ["Mo", "2i", 0.301, 0.3991, 0.161], ["Mo", "2i", 0.4958, 0.0139, 0.2436], ["O", "2i", 0.0207, 0.1212, 0.7128], ["O", "2i", 0.0521, 0.2701, 0.145], ["O", "2i", 0.1419, 0.2666, 0.4871], ["O", "2i", 0.1458, 0.4747, 0.7513], ["O", "2i", 0.2338, 0.7091, 0.46], ["O", "2i", 0.256, 0.5574, 0.0708], ["O", "2i", 0.2664, 0.8675, 0.766], ["O", "2i", 0.3414, 0.9032, 0.0747], ["O", "2i", 0.3547, 0.1404, 0.3182], ["O", "2i", 0.4437, 0.2923, 0.0822], ["O", "2i", 0.4426, 0.4842, 0.3471], ["O", "2i", 0.4482, 0.1259, 0.6463]], "relaxed_in": "HSE06", "starting_structure": "a measured one from the Crystallography Open Database"}, "notes_on_the_results": {"notes": ["Electronic permittivity ε∞, with the ions held: principal values of 3.14, 3.27 and 3.34, with a mean of 3.25. Well below the gap and above the vibrations, the mean gives a refractive index of 1.802, and the birefringence is 0.054.", "Born charges in e, as means over directions, with their range over an element's sites: Zn +2.64 to +3.14, Mo +3.95 to +4.32, O −2.06 to −1.52.", "Static permittivity, with the ions free and the cell held: principal values of 7.60, 9.76 and 10.0, with a mean of 9.12. Of the 5.88 that the ions add to the mean, 0.71 comes from the vibration at 178 cm⁻¹ (kinetic energy 50% O and 41% Zn), 0.61 from that at 137 cm⁻¹ (50% Zn, 33% O and 17% Mo) and 0.48 from that at 155 cm⁻¹ (49% Zn and 48% O). The lowest vibration that adds 0.1 or more is at 63 cm⁻¹ (42% Mo, 36% O and 22% Zn), and adds 0.40. The polar vibrations' mean frequency, weighted by what each adds and taken over inverse squares, is 145 cm⁻¹.", "Optical vibrations at Γ, without the longitudinal shift, run from 48 to 1030 cm⁻¹, and number 105. The lowest one's kinetic energy is 43% Mo, 30% O and 27% Zn, and the highest one's 90% O and 10% Mo. With the field that a long polar wave brings, the highest frequency in any direction is 1039 cm⁻¹."]}, "run_times": {"this_calculation": ["Our DFT code, HSE06 DFPT Γ-point phonons with their ground state (36 atoms, 12 k-points): 65 min on 32 vCPUs (Intel Xeon).", "Our DFT code, r²SCAN DFPT Γ-point phonons with their ground state, 2 runs (36 atoms): 85 s (12 k-points) and 2.5 min (24 k-points) on 16 vCPUs.", "Our DFT code, HSE06 single point (36 atoms, 8 k-points): 41 s on 16 vCPUs (Intel Xeon).", "Our DFT code, HSE06 DFPT permittivity and Born charges with their ground state (36 atoms, 8 k-points): 10 min on 32 vCPUs (AMD EPYC).", "Together these used 41 vCPU-hours."]}}